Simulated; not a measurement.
{"formula": "CaMg(CO3)2", "space_group": "R-3", "property": "surface energy and band edges", "of": {"face": "(0 0 0 1)", "termination": "half a plane of Ca, with CO3 at 1.43 Å beneath it as cut"}, "method": {"name": "r²SCAN on a slab, with HSE06 for the band edges that are marked so", "program": "dft", "known_error": "In our tests on ten faces, ionisation energies were on average 0.4 eV off in HSE06 and 0.8 in r²SCAN, and up to 1.1 and 1.7 too low (MgO), and seven faces' affinities 0.3 and 0.4 eV off on average, and up to 0.9 and 1.2; the surface energy is untested."}, "notes": ["The band edges are the crystal's own, and leave out the face's states in the gap.", "The cut leaves half of one plane on each side, and a face that ends in a whole plane can have very different values.", "The cut breaks 15.0 Ca–O (2.38 Å) bonds per nm², for the two new faces together.", "The slab is bare and stoichiometric. A learned potential (PET-OMat) chose its cut and starting positions, from which r²SCAN relaxed it, with its middle held. A reconstruction may have been missed.", "The remaining notes are on the crystal's structure and ground state.", "The gap in r²SCAN is typically 20 to 30% too narrow, by our tests."], "caution": "Some of these results are doubtful; see the notes after them.", "structure": {"cell": {"a": 4.81, "c": 15.937}, "sites": [["Ca", "3a", 0, 0, 0], ["Mg", "3b", 0, 0, 0.5], ["C", "6c", 0, 0, 0.2427], ["O", "18f", 0.0342, 0.2826, 0.2437]], "relaxed_in": "r²SCAN", "starting_structure": "a measured one from the Crystallography Open Database", "slab": {"atoms": 80, "thickness_A": 21.2, "surface_cell": {"a": 4.81, "b": 8.33, "gamma": 90.0}}}, "values": {"surface_energy_J_per_m2": 0.9, "ionisation_energy_eV": 6.13, "electron_affinity_eV": 0.26, "ionisation_energy_hse06_eV": 7.06, "electron_affinity_hse06_eV": -0.15, "filled_surface_states_above_valence_top_eV": 0.56, "tensile_surface_stress_averaged_over_directions_N_per_m": 0.0, "outer_atoms_move_out_from_slab_middle_A": {"Ca": -0.34}}, "ground_state": {"method": "r²SCAN", "program": "dft", "energy_above_hull_meV_per_atom": 0, "magnetic_order": "none"}, "notes_on_the_results": {"notes": ["Relaxing moves O atoms by up to 1.8 Å, so the values are of a face that has rearranged, and may no longer end as it was cut.", "Another cut of this face gives 1.0 J/m²."]}, "run_times": {"this_property": ["The learned potential PET-OMat, first guess at the structure, which DFT may not use (10 atoms): 10 s on 4 vCPUs (AMD EPYC).", "The learned potential PET-OMat, screening and relaxations of candidate slabs, 3 runs (at most 128 atoms): from 2.4 min (1 face) to 13 min (13 faces) on 16 vCPUs (AMD EPYC), summing to 18 min.", "r²SCAN relaxation in a fixed cell, 8 runs (cell with vacuum): from 14 s (30 atoms, 12 k-points, 7 steps) to 43 s (80 atoms, 8 k-points, 6 steps) on 16 vCPUs (AMD EPYC), summing to 3.9 min.", "r²SCAN single point, 11 runs: from 8 s (20 atoms, 75 k-points) to 32 s (80 atoms, 15 k-points, cell with vacuum) on 16 vCPUs, summing to 3.5 min.", "r²SCAN single point, 4 runs: from 9 s (10 atoms, 135 k-points) to 26 s (40 atoms, 6 k-points, cell with vacuum) on 4 vCPUs (AMD EPYC), summing to 62 s.", "r²SCAN single point with band energies, 4 runs (cell with vacuum): from 37 s (50 atoms, 20 k-points, bands at 38 k-points) to 84 s (80 atoms, 15 k-points, bands at 29 k-points) on 16 vCPUs (AMD EPYC), summing to 4.2 min.", "r²SCAN single point with band energies, 2 runs (10 atoms, bands at 1 k-point): 5 s (81 k-points) and 6 s (4×4×4 k-mesh) on 4 vCPUs (AMD EPYC).", "HSE06 single point with band energies (10 atoms, 4×4×4 k-mesh, bands at 3 k-points): 11 s on 16 vCPUs (AMD EPYC).", "HSE06 single point, 4 runs (cell with vacuum): from 3.9 min (40 atoms, 6 k-points) to 12 min (60 atoms, 6 k-points) on 16 vCPUs (AMD EPYC), summing to 32 min.", "Together these used 17 vCPU-hours.", "These runs were for 4 cuts of its faces together."]}}